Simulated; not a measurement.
{"formula": "CoRh2IrO8", "space_group": "P2/m", "property": "magnetocrystalline anisotropy and orbital moments", "method": {"name": "r²SCAN with spin–orbit coupling, by second variation with a local stand-in for r²SCAN's exchange–correlation kernel in the spins' response", "program": "dft", "known_error": "On 20 ferromagnetic metals in our tests, given their measured structures and orders, it had the measured easy direction for 15 and the anisotropy constant within a factor of two for 10, but another order can reverse its sign."}, "notes": ["These values belong to the calculated collinear order, which may well not be the real one, and another order would have others.", "The finest k-mesh has 2,880 points, with 76 empty bands and a smearing of 0.1 eV.", "In the calculated order, spins are parallel out to 3.10 Å, and opposed in all of the Ir–Rh pairs at 3.51 Å and in none of the Ir–Ir pairs at 4.44 Å. The real crystal's pattern can be another.", "An element's sites are numbered as they come in the structure.", "The remaining notes are on the crystal's structure and ground state.", "r²SCAN+U can choose the wrong magnetic order, or give one to a crystal that really has none."], "caution": "The crystal's structure or ground state is in some doubt; see the notes after the results.", "values": {"anisotropy_constant_MJ_per_m3": null}, "structure": {"cell": {"a": 4.442, "b": 6.079, "c": 4.457, "beta": 90.07}, "sites": [["Co", "1a", 0, 0, 0], ["Rh", "2l", 0.5, 0.2452, 0.5], ["Ir", "1b", 0, 0.5, 0], ["O", "2m", 0.298, 0, 0.6964], ["O", "2n", 0.3006, 0.5, 0.6958], ["O", "4o", 0.1913, 0.2446, 0.1877]], "relaxed_in": "r²SCAN+U (U = 2.3 eV on Co)", "starting_structure": "a calculated one from the Alexandria database"}, "ground_state": {"method": "r²SCAN+U", "program": "dft", "energy_above_hull_meV_per_atom": 14, "magnetic_order": "ferrimagnetic"}, "notes_on_the_results": {"notes": ["None of the figures below is given as a value, since it is an oxide or a halide that comes out as a metal, which is often false and then spoils the anisotropy.", "Spin–orbit coupling is added to the collinear state by second variation. In r²SCAN the spin moments within atomic spheres are Co 0.15, Rh 0.20, Ir −0.18, O1 0.14 μB. This calculation leaves out the U, so its moments and gap differ from the ground state's. The net spin moment gives μ₀M = 0.06 T. The magnetic atoms are taken to be those of Rh and Ir.", "The easiest direction comes out as [1 0 0.97]. Spins along b cost 0.094 meV per magnetic atom more, and along [−0.97 0 1], the hardest, 1.343. The barrier between the first two is K = 0.38 MJ/m³, to within about 0.08 from the k-points and their smearing.", "Orbital moments within atomic spheres, in second variation, with the spins along [1 0 0.97] and then along b, and positive where parallel to the atom's spin: Co 0.002 and 0.017; Rh 0.025 and 0.016; Ir 0.014 and 0.029; O1 0.000 and 0.005; O2 0.001 and 0.005 μB.", "The remaining notes are on the crystal's structure and ground state.", "The crystal's structure is within 0.1 Å of space group Cmmm.", "The crystal's relaxation began in space group Cmmm with 12 atoms in the primitive cell, and didn't keep that symmetry.", "The crystal comes out as a metal with its U, which suits insulators: a U favours moments, and an order of charges or orbitals that would open a gap can be missed."]}, "run_times": {"this_property": ["r²SCAN single point with force-theorem magnetic anisotropy, 2 runs (12 atoms, 360 k-points, spin-polarised): 80 s and 3.2 min (2,880-point k-mesh for the non-self-consistent bands) on 16 vCPUs (AMD EPYC).", "pymatgen, Ewald sums of magnetic dipoles: 1 s on 4 vCPUs (AMD EPYC).", "Together these used 72 vCPU-minutes."]}}